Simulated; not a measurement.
{"formula": "VRuAs", "space_group": "F-43m", "property": "point defect", "of": {"defect": "Se on As's site"}, "method": {"name": "DD-RSH-CAM supercell at one k-point, with the atoms held where r²SCAN left them after a search in PBEsol, and corrected for its size", "program": "VASP 6.6.1, with our DFT code for the band gap and the permittivities, and pydefect 0.10.1 for the correction", "known_error": "Seventeen donors' levels were 0.19 eV from measured ones on average, but the six deeper than 0.1 eV were 0.4 off and the worst 1.7."}, "notes": ["Charges from +1 to −1 were calculated, in a supercell of 48 atoms whose images lie 10.0 Å apart. There, at one mean-value k-point, away from Γ, VASP relaxed eleven defect structures with PBEsol, and then, with r²SCAN, the best at each charge that the defect held. A relaxation stops, often at its first step in the second functional, once it is predicted to gain under 4 meV more in the first or 8 meV in the second, and that gain is counted. One that runs out of steps may have up to 50 meV left. The size correction (after Kumagai and Oba) uses a static permittivity of 45."], "caution": "Some of these results are doubtful; see the notes after them.", "structure": {"cell": {"a": 5.75}, "sites": [["V", "4a", 0, 0, 0], ["Ru", "4c", 0.25, 0.25, 0.25], ["As", "4b", 0.5, 0.5, 0.5]], "relaxed_in": "r²SCAN", "starting_structure": "a calculated one from the Open Quantum Materials Database"}, "values": {"host_band_gap_eV": 1.0, "stable_charges": null, "transition_levels": null}, "ground_state": {"method": "r²SCAN", "program": "our DFT code", "energy_above_hull_meV_per_atom": 0, "magnetic_order": "none"}, "notes_on_the_results": {"notes": ["VASP then ran DD-RSH-CAM on two of the defect's structures and on the perfect cell, with the atoms held. Those are the states that were stable in r²SCAN or might become so, and the hybrid hasn't tested any other charge. The valence-band top is the perfect cell's highest level, moved by r²SCAN's step from its k-point to the true top, and the gap of 1.0 eV is DD-RSH-CAM's by our DFT code. DD-RSH-CAM's share of exact exchange falls from 100% at short range to 4% at long range, which is the inverse of the crystal's electronic permittivity, and is half way between at 0.3 Å. Where a band edge is made of d levels whose shell isn't full, DD-RSH-CAM's gap can be far too wide: by 1 to 3 eV in the monoxides from MnO to NiO (Liu et al., 2020, J. Phys.: Condens. Matter 32, 015502). In our tests it is 0.7 eV too wide in TiO₂, whose shell is empty, and in LiCoO₂, whose cobalt has no moment, it is 6.5 eV where HSE06 gives 4.2.", "The defect seems to be neutral at every Fermi level, with no level found in the gap. No positive state was found to be stable in the gap (though the crossing (+1/0) lies only 0.40 eV inside the valence band). No negative state was found to be stable in the gap.", "Counting from the valence-band top, the study from r²SCAN's energies, in HSE06's gap of 1.2 eV, has (+1/0) shallow, under 0.01 eV from the conduction-band bottom by a hydrogen-like model.", "At a charge of 0, with one unpaired electron, it has 4 Ru at 2.48 Å and 6 V at 2.90 Å, where As had 4 Ru at 2.49 Å and 6 V at 2.87 Å.", "At a charge of 0 the host's own atoms have taken moments in the hybrid, which the runs without spin lack. That can make it far too stable, so these levels and energies can't be trusted. At a charge of −1 the extra electrons spread widely from each of the search's usual starting structures that settled in PBEsol, whose conduction band lies too low. So four distorted starting structures were relaxed again at a k-point where that band lies 0.29 eV higher. None gave a settled structure with those electrons localised in the gap. A DX centre isn't ruled out.", "In our runs such a defect very seldom keeps an odd electron at every Fermi level, so another stable charge and its level may well have been missed. Only the nearest neighbours are listed, so longer bonds may be left out.", "The remaining notes are on the crystal's structure and ground state.", "Learned potentials relaxed some other structures of this formula and put them higher, and DFT didn't calculate them, so one may still be lower.", "In r²SCAN, a gap as narrow as this crystal's is often half the real one, or less."]}, "run_times": {"this_property": ["Our DFT code, r²SCAN DFPT permittivity and Born charges with their ground state (3 atoms, 8×8×8 k-mesh, further k-points of its own for the field's response): 16 s on 4 vCPUs (AMD EPYC).", "Our DFT code, RPA@r²SCAN dielectric matrix at one q-point with its ground state (3 atoms, 2×2×2 k-mesh, 427 empty bands, 150 eV screening cutoff): 4 s on 4 vCPUs (AMD EPYC).", "Our DFT code, DD-RSH-CAM single point (3 atoms, 7×7×7 k-mesh): 16 s on 16 vCPUs (AMD EPYC).", "Our DFT code, DD-RSH-CAM's screened stand-in single point with band energies (3 atoms, 7×7×7 k-mesh, bands at 7 k-points): 71 s on 16 vCPUs (AMD EPYC).", "Our DFT code, r²SCAN single point (3 atoms, 6×6×6 k-mesh): 5 s on 4 vCPUs (AMD EPYC).", "Our DFT code, HSE06 single point with band energies (3 atoms, 7×7×7 k-mesh, bands at 7 k-points): 45 s on 16 vCPUs (AMD EPYC).", "Our DFT code, r²SCAN single point with band energies (3 atoms, 7×7×7 k-mesh, bands at 4 k-points): 5 s on 4 vCPUs (AMD EPYC).", "Our DFT code, r²SCAN DFPT Γ-point phonons, permittivity and Born charges with their ground state (3 atoms, 8×8×8 k-mesh, further k-points of its own for the field's response): 19 s on 4 vCPUs (AMD EPYC).", "pydefect, finite-size charge corrections, 10 runs: 2 to 3 s each on 4 vCPUs (AMD EPYC), summing to 29 s.", "Its runs, timed or not, include those on the perfect crystal, and the semilocal search for the defect's structures."]}}